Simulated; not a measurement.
{"formula": "MgTi3S6", "space_group": "P-3m1", "property": "orbital make-up of the electronic states", "method": {"name": "r²SCAN+rVV10, with Löwdin's projections of the states", "program": "our DFT code", "known_error": "In our tests on 61 crystals, our DFT code and VASP agreed within 0.05 eV on a centre and 1 point on a share nine times in ten, but another choice of orbitals often changes a share by 10 to 60% of itself, and typically moves a centre by 0.1 eV, or by 0.3 for an early metal's d and 0.7 for a metal's p."}, "notes": ["Our DFT code projects the states on free atoms' orbitals, made orthogonal by Löwdin's method, and our own script averages over energy, so counts and shares are approximate.", "A shell's centre is the mean energy of the middle 80% of its filled states, over all its element's atoms, and its marks are the means around their 10% and 90% points. Its count includes its share of the bonds, so a formally empty shell has one too.", "Energies are from the Fermi level, and states are counted down to −17 eV. A shell may have gaps between its marks, so its centre is a mean and needn't be a level. Weight in a distant band can pull a mark far out, and the centre too.", "Densities of states are of both spins, and are converged to about 5%, except beside narrow peaks and in dips. Those at the Fermi level are averaged over about 0.1 eV, so beside a steep edge they take in its tail.", "The rest of the states lies in shells that aren't named, such as most elements' outer s, or in no orbital, as between the atoms. Most metals' empty p shells aren't projected on, so their neighbours' counts and shares take in part of that weight.", "The remaining notes are on the crystal's structure and ground state.", "Without a U, r²SCAN+rVV10 can turn an insulating sulfide or selenide with moments into a metal, as r²SCAN did GaV₄S₈ in our tests, though most such metals had no gap in HSE06 either.", "r²SCAN+rVV10 can give a metal moments that are too large, or that the real one lacks, and can choose the wrong order."], "caution": "The crystal's structure or ground state is in some doubt; see the notes after the results.", "values": {"filled_shells": {"Ti 3d": {"electrons_per_atom": 2.7, "centre_eV": -3.29, "lower_mark_eV": null, "upper_mark_eV": -0.3}, "S 3p": {"electrons_per_atom": 4.7, "centre_eV": -3.99, "lower_mark_eV": -6.2, "upper_mark_eV": -2.2}}, "states_at_the_fermi_level_per_eV_per_atom": 0.29, "mean_states_per_eV_per_atom_in_ranges_from_the_fermi_level": {"−1.5 to 0 eV": 0.2, "−0.3 to 0 eV": 0.38, "0 to 0.3 eV": 0.46, "0 to 1.5 eV": 0.85}, "shares_at_the_fermi_level_percent": {"Ti 3d": 83, "S 3p": 12, "the rest": 4}, "states_at_the_fermi_level_per_eV_per_atom_of_its_element": {"Ti 3d": 0.8, "S 3p": 0.06}}, "structure": {"cell": {"a": 3.482, "c": 17.579}, "sites": [["Mg", "1a", 0, 0, 0], ["Ti", "1b", 0, 0, 0.5], ["Ti", "2c", 0, 0, 0.182], ["S", "2d", "1/3", "2/3", 0.0886], ["S", "2d", "1/3", "2/3", 0.4215], ["S", "2d", "1/3", "2/3", 0.7454]], "relaxed_in": "r²SCAN+rVV10", "starting_structure": "a calculated one from the Materials Project"}, "ground_state": {"method": "r²SCAN+rVV10", "program": "our DFT code", "energy_above_hull_meV_per_atom": 99, "magnetic_order": "ferromagnetic", "kind_of_order_is_decided_in_this_method": false}, "notes_on_the_results": {"notes": ["Part of Ti 3d lies far down, among the s bands, which pull its lower mark down to −8.1 eV, so that isn't given as a value.", "Within 1.5 eV of the Fermi level the density of states, per eV and atom and averaged over about 0.1 eV, is highest (1.16) at +1.20 eV. Within 1.5 eV of the Fermi level it is lowest (0.025) at −0.80 eV.", "The remaining notes are on the crystal's structure and ground state.", "The crystal's relaxation began in space group P3m1 with 10 atoms in the primitive cell, and ended within 0.03 Å of the higher symmetry of space group P-3m1.", "Learned potentials relaxed some other structures of this formula and put them higher, and DFT didn't calculate them, so one may still be lower.", "The magnetic order is undecided, since the lowest states are too close to rank with confidence."]}, "run_times": {"this_property": ["Our DFT code, r²SCAN+rVV10 single point with density of states (10 atoms, 432 k-points, 1,936-point k-mesh for the density of states, spin-polarised): 70 s on 16 vCPUs (Intel Xeon)."]}}